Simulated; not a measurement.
{"formula": "SmCrO3", "space_group": "Pnma", "property": "sound speeds, the Debye temperature, and rough estimates of the thermal conductivity", "method": {"name": "Christoffel's equation for sound, starting from the crystal as relaxed in r²SCAN+rVV10", "program": "dft", "run_in": "r²SCAN+rVV10", "by_quantity": ["Debye temperature, longitudinal speed of sound, transverse speed of sound: r²SCAN+rVV10, from the elastic constants"], "in_general": "The elastic constants, from strained cells in the ground state's own method, give the speeds and the Debye temperature. Cahill's model gives the conductivity of a glass, and Slack's formula a rough one for the crystal, with no scattering calculated and the anharmonicity guessed from Poisson's ratio. In our test on 51 measured crystals, with r²SCAN's elastic constants, Slack's was typically off by a factor of 2.6, either way. The ground state's own program gives the stresses. Our own scripts fit the elastic constants to them, and apply the published formulas.", "caveats": ["Our PAW files hold the 4f electrons of Sm in the core, as those of a trivalent ion, so its 4f moments and levels are left out unless a method treats that shell by name."]}, "values": {"longitudinal_sound_speed_of_a_polycrystal_in_km/s": 6.79, "shear_sound_speed_of_a_polycrystal_in_km/s": 3.7, "Debye_mean_of_the_sound_speeds_in_km/s": 4.12, "highest_sound_speed_in_any_direction_in_km/s": 7.14, "lowest_sound_speed_in_any_direction_in_km/s": 2.97, "acoustic_impedance_of_a_polycrystal_in_MRayl": 50.5, "Debye_temperature_from_the_elastic_constants_in_K": 548, "least_lattice_thermal_conductivity_at_300_K_by_Cahill's_model_in_W/(m_K)": 1.28, "lattice_thermal_conductivity_at_300_K_by_Slack's_formula_in_W/(m_K)": 9.0}, "structure": {"cell": {"a": 5.505, "b": 7.617, "c": 5.33}, "sites": [["Sm", "4c", 0.0558, 0.25, 0.4867], ["Cr", "4a", 0, 0, 0], ["O", "4c", 0.4772, 0.25, 0.5883], ["O", "8d", 0.2053, 0.5464, 0.703]], "relaxed_in": "r²SCAN+rVV10", "starting_structure": "a calculated one from the Materials Project"}, "notes_on_the_results": {"notes": ["Sound, from the elastic constants by the DFT code's r²SCAN+rVV10: in a polycrystal 6.79 km/s lengthwise and 3.70 in shear, from a bulk modulus of 207 GPa, a shear modulus of 102 GPa and a density of 7.44 g/cm³. Its acoustic impedance is 50.5 MRayl.", "The three waves' speeds in km/s are 6.25, 4.07 and 3.97 along a; 7.14, 3.97 and 3.62 along b; 6.63, 4.07 and 3.62 along c. Over all directions they range from 2.97 to 7.14.", "Debye temperature: 548 K, from a mean speed of 4.12 km/s, which is over the single crystal's directions and weights the slowest waves most.", "Cahill's model gives 1.28 W/(m K) at 300 K for the conductivity that its lattice would have as a glass, which is roughly the least that it could have.", "Slack's formula gives 9 W/(m K) at 300 K, for 20 atoms in the primitive cell and a Grüneisen parameter of 1.70, which is only guessed from Poisson's ratio, 0.29. No scattering of phonons was calculated."]}, "run_times": {"this_calculation": ["r²SCAN+rVV10 relaxation in a fixed cell for the elastic constants, 7 runs (20 atoms, 90 k-points, spin-polarised): from 28 s to 86 s (both of those: 4 steps) on 16 vCPUs, summing to 5.1 min."]}}